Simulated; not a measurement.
{"formula": "K2NbF6", "space_group": "P4_2/mnm", "property": "relaxed structure and formation energy", "method": {"name": "r²SCAN", "program": "dft", "known_error": "On oxides and halides in our tests, it missed measured formation enthalpies by 0.07 eV per atom and volumes by 1% on average. Its competing phases and elements may have used any of our builds. Put on one zero, their energies agreed within 0.13 meV per atom in nine of ten, but about one magnetic run in fifty ended in another state."}, "notes": ["A learned potential took the relaxation's first steps, and DFT finished it. No distortion of lower symmetry was looked for, except any that an order of spins or orbitals brings, so the crystal may be unstable against one.", "The hull is built from a list of measured and predicted phases of these elements, in the same method. Most of those were relaxed by a learned potential and then loosely by DFT, which in a few left the potential's cell as it was.", "In our tests the cohesive energies of 22 transition metals missed by 0.4 eV per atom on average, and a compound carries its elements' errors in proportion.", "A label such as F1 counts that element's sites, in the structure's order.", "The formation energy is relative to bcc K, bcc Nb and F₂ molecules.", "r²SCAN can choose the wrong magnetic order, or give one to a crystal that really has none."], "caution": "Some of these results are doubtful; see the notes after them.", "structure": {"cell": {"a": 5.491, "c": 11.387}, "sites": [["K", "4e", 0, 0, 0.334], ["Nb", "2a", 0, 0, 0], ["F", "4f", 0.2498, 0.2498, 0], ["F", "8j", 0.3275, 0.3275, 0.3679]], "relaxed_in": "r²SCAN", "before_relaxation": {"source": "a calculated one from the Alexandria database", "space_group": "P4_2/mnm", "cell": {"a": 5.575, "c": 11.512}, "sites": [["K", "4e", 0, 0, 0.3342], ["Nb", "2a", 0, 0, 0], ["F", "4f", 0.2508, 0.2508, 0], ["F", "8j", 0.3271, 0.3271, 0.3678]]}}, "values": {"formation_energy_eV_per_atom": -3.237, "energy_above_hull_meV_per_atom": 36, "cohesive_energy_eV_per_atom": 4.73, "band_gap_eV": 0.86, "gap_is_direct": true, "least_direct_gap_eV": 0.86, "density_g_per_cm3": 2.76, "volume_Å3_per_atom": 19.08, "magnetic_order": "ferromagnetic", "kind_of_order_is_decided_in_this_method": false, "net_moment_μB_per_formula_unit": 1.0, "dimensions_of_bonding": 3, "is_polar": false, "nearest_neighbours_Å": {"Nb–F": 1.94, "K–F": 2.57}, "neighbours": {"K": "6 F (2 at 2.57, 2 at 2.66 and 2 at 2.71 Å) [KF₆ octahedron, angles 60 to 104°]", "Nb": "6 F (2 at 1.94 and 4 at 2.01 Å) [NbF₆ octahedron, angles 83 to 97°]", "F1": "1 Nb at 1.94 Å and 2 K at 2.71 Å", "F2": "1 Nb at 2.01 Å and 2 K at 2.57 and 2.66 Å"}, "shortest_distances_of_other_pairs_Å": {"K–K": 3.78, "K–Nb": 3.8}, "lowest_mixture_of_other_formulas": [{"formula": "K3NbF8", "space_group": "P6_3mc", "share_of_atoms": 0.533, "formation_energy_eV_per_atom": -3.318, "structure_is_by_analogy": true}, {"formula": "K2NbF7", "space_group": "P2_1/c", "share_of_atoms": 0.444, "formation_energy_eV_per_atom": -3.384, "structure_is_from": "the Materials Project"}, {"formula": "Nb", "share_of_atoms": 0.022}], "energy_above_that_mixture_meV_per_atom": 36}, "notes_on_the_results": {"notes": ["The lowest orders that were compared lie within 1 meV per magnetic atom of each other, so in this method the crystal would order only below about 10 K, if at all, unless other pairs of spins couple more strongly.", "Another structure of this formula, one built by analogy with a form of Rb₂NbF₆, in space group P-3m1, lies 22 meV per atom below the crystal. That structure has a formation energy of −3.259 eV per atom and 15.2 Å³ per atom, and is listed with 9 atoms in its primitive cell. On its own mesh of k-points, that structure's gap is 0.8 eV in r²SCAN (a full calculation may find another magnetic order, and a gap that differs by about 1 eV).", "The relaxed crystal is itself among the listed phases, one built by analogy with a form of Na₂NbF₆.", "The magnetic order is undecided, since the lowest states are too close to rank with confidence.", "The band gap is direct, at a point near k = (0.24, 0.24, 0). Both edges of the gap belong to the majority spin. The valence bands are as high at R, to within 0.01 eV. The conduction bands are as low at Γ, to within 0.01 eV. Here k is in the reciprocal axes of the conventional cell.", "Without a U, the gap in r²SCAN of a compound with moments on an open d shell can be several times too narrow."]}, "run_times": {"relaxation_and_ground_state": ["The learned potential PET-MAD, first guess at the structure, which DFT may not use (18 atoms): 12 s on 4 vCPUs (AMD EPYC).", "r²SCAN single point, 4 runs (18 atoms): from 12 s (75 k-points, light settings) to 22 s (64 k-points, spin-polarised, light settings) on 4 vCPUs (Intel Xeon), summing to 66 s.", "r²SCAN single point, 7 runs (spin-polarised): from 7 s (18 atoms, 75 k-points, light settings) to 35 s (36 atoms, 64 k-points) on 16 vCPUs, summing to 2.0 min.", "r²SCAN relaxation (18 atoms, 64 k-points, spin-polarised, 6 steps): 13 s on 16 vCPUs (Intel Xeon).", "r²SCAN single point with band energies, 2 runs (18 atoms, 128 k-points, spin-polarised): 15 s (bands at 31 k-points) and 22 s (bands at 64 k-points) on 16 vCPUs (Intel Xeon).", "Together these used 51 vCPU-minutes."]}}